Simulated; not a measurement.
{"formula": "AgTaO3", "space_group": "R-3c", "property": "point defect", "of": {"defect": "Ti on Ta's site"}, "method": {"name": "r²SCAN supercell at one k-point, searched from several starting structures in PBEsol, corrected for its size, and set against HSE06's band edges", "program": "VASP 6.6.1, with our DFT code for the band edges and the permittivity, and pydefect 0.10.1 for the correction", "known_error": "Twenty-four acceptors' levels were 0.26 eV from measured ones on average, and mostly too deep; formation energies were 0.5 eV off for Schottky and Frenkel pairs, nearly all in halides, and a like calculation of neutral oxygen vacancies was 0.8 eV off."}, "notes": ["The remaining notes are on the crystal's structure and ground state.", "r²SCAN puts Cu's and Ag's filled d levels too high, so such a compound's gap is typically 0.8 to 1.5 eV too narrow, and can close."], "caution": "Some of these results are doubtful; see the notes after them.", "structure": {"cell": {"a": 5.522, "c": 13.763}, "sites": [["Ag", "6a", 0, 0, 0.25], ["Ta", "6b", 0, 0, 0], ["O", "18e", 0.442, 0, 0.25]], "relaxed_in": "r²SCAN", "starting_structure": "a calculated one from the Materials Project"}, "values": {"host_band_gap_eV": 3.37, "stable_charges": [-1, -2], "further_charges_may_be_stable": true, "transition_levels": [{"charges": "-1/-2", "above_valence_band_eV": 3.28, "below_conduction_band_eV": 0.1}], "formation_energy_with_fermi_level_at_valence_band_top_eV": {"-1": 1.79, "-2": 5.07}, "formation_energy_with_fermi_level_in_mid_gap_eV": 0.11, "growth_for_these_energies": {"chemical_potentials_from_elements_at_0_K_eV": {"Ti": -9.23, "Ta": -9.98}, "in_equilibrium_with": ["solid Ag₂Ta₄O₁₁ from the Materials Project", "solid Ag₃O from the Materials Project", "solid TiO₂ from the Materials Project"]}, "unpaired_electrons": {"-1": 0, "-2": 1}}, "ground_state": {"method": "r²SCAN", "program": "our DFT code", "energy_above_hull_meV_per_atom": 0, "magnetic_order": "none"}, "notes_on_the_results": {"notes": ["Charges from +3 to −2 were calculated, in a supercell of 60 atoms whose images lie 9.6 Å apart. There, at one mean-value k-point, away from Γ, VASP relaxed 21 defect structures with PBEsol, and then, with r²SCAN, the best at each charge that the defect held. A relaxation stops, often at its first step in the second functional, once it is predicted to gain under 4 meV more in the first or 8 meV in the second, and that gain is counted. One that runs out of steps may have up to 50 meV left. The size correction (after Kumagai and Oba) uses a static permittivity taken as over 200. In our DFT code's perturbation theory with r²SCAN a polar vibration is too near zero in frequency to fix the permittivity, and that vibration is taken as real and very soft.", "Aligned by the mean electrostatic potential, HSE06's valence-band top lies 0.84 eV below r²SCAN's, and its conduction-band bottom 0.28 eV above r²SCAN's, whose gap is 2.25 eV with the supercell's settings. These values leave out spin–orbit coupling, which narrows the ground state's gap by 0.06 eV. Unless it is said below, a deep level stays put while those edges move, so its depth changes by that edge's shift.", "At a charge of −1, it has 6 O at 1.96 to 1.99 Å, where Ta had 6 O at 1.99 Å. At a charge of −2, with one unpaired electron and 55% of the atoms' spin on one Ti, it has 6 O at 2.01 Å, where Ta had 6 O at 1.99 Å. At a charge of +1, with two unpaired electrons and 57% of the atoms' spin on one Ag and three O, it has 6 O at 1.87 to 2.11 Å, where Ta had 6 O at 1.99 Å. At a charge of +3, it has 5 O at 1.81 to 2.10 Å, where Ta had 6 O at 1.99 Å (of which 1 O is now 2.22 Å away), and lies 0.3 Å off the site, and one O atom has moved 1.4 Å off its site, and two O have formed a bond of 1.44 Å.", "By these energies the crystal can't form from O₂ at 1000 K and 1 bar (−1.10 eV for O), so the growth that needs the least of that gas is taken, whether or not it is the best.", "The following capture's numbers are only for information, and aren't settled, since the energy of one of its two charges isn't. At a charge of 0 the defect can capture an electron from the conduction-band bottom, which frees 2.57 eV. The atoms then move, by 5.3 amu^½ Å in mass-weighted distance, and give 0.85 eV to phonons, so the emission peaks at 1.72 eV. Of that relaxation, 0.35 eV is the correction for the cell's size, mostly for the ions' polarisation beyond it. The motion and its forces are only those within the cell. By the forces that set off that motion, the phonons' mean energy is 41 meV, and so the Huang–Rhys factor is 21. That makes the band 0.44 eV wide at half its height in the cold, and 0.54 eV at 300 K. The two states' parabolas cross 0.87 eV up, which is the classical barrier to capture without light. Any error in HSE06's gap passes into these energies. This capture is at the level (0/−1), 0.80 eV above the valence-band top and 2.57 eV below the conduction-band bottom. That isn't among the levels above, since the state at a charge of 0 misses being stable by 0.08 eV where it comes nearest. In that state, with one unpaired electron and 49% of the atoms' spin on one O and one Ag, it has 6 O at 1.89 to 2.10 Å, where Ta had 6 O at 1.99 Å.", "Where Ti has a partly filled d or f shell, its levels are less sure, since r²SCAN misplaces such a shell. That near the conduction-band bottom, and at so high a charge, (−1/−2) may not lie in the gap at all, given the error of the correction for the cell's size.", "At a charge of +1, but for the move of the valence-band top to HSE06's, holes are bound hardly more deeply than in the perfect crystal, if at all, and may lie on the host. So that charge isn't counted. Whether a charge more positive than −1 is stable isn't known, since that turns on an energy that this method can't give.", "These numbers aren't settled, and are only for information. With the Fermi level at the valence-band top, the formation energy came out at −1.10 eV at a charge of +3, −0.12 eV at +2, 0.03 eV at +1 and 0.99 eV at 0. Counted from the valence-band top, the runs put the level (+3/+1) at 0.56 eV and the level (+1/−1) at 0.88 eV.", "With the Fermi level less than 1.58 eV below the conduction-band bottom its energy is below zero, so it would form until it had pushed the Fermi level back.", "The level (−1/−2) lies inside r²SCAN's own conduction band, and would leave the gap if it moved with that edge to HSE06's. Each charge's spin was chosen at a k-point that splits degenerate levels, and in PBEsol unless another came close there, so a higher one may be the true one. This Ti has no valence electron left to give once the defect's charge is −1, so at +3 the further holes are on the host's atoms. Only the nearest neighbours are listed, so longer bonds may be left out. In such a compound of Ta, HSE06's gap may be too wide as well as too narrow, and the levels' depths err with it. The edges' error also passes into the formation energies of charged states, and of those with a shallow or localised carrier."]}, "run_times": {"this_property": ["Our DFT code, HSE06 single point with band energies (10 atoms, 4×4×4 k-mesh, bands at 2 k-points): 22 s on 16 vCPUs (AMD EPYC).", "Our DFT code, r²SCAN single point with band energies (10 atoms, 196 k-points, bands at 4 k-points): 9 s on 4 vCPUs (AMD EPYC).", "Our DFT code, r²SCAN DFPT Γ-point phonons, permittivity and Born charges with their ground state (10 atoms, 5×5×5 k-mesh, further k-points of its own for the field's response): 20 s on 16 vCPUs (AMD EPYC).", "Our DFT code, r²SCAN DFPT Γ-point phonons with their ground state (10 atoms, 8×8×8 k-mesh): 35 s on 16 vCPUs (AMD EPYC).", "pydefect, finite-size charge corrections, 32 runs: 2 to 3 s each on 4 vCPUs (AMD EPYC), summing to 71 s.", "Its runs, timed or not, include those on the perfect crystal, and any on an element, but not those behind its hull of competing phases."]}}